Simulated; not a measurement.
{"formula": "YCuTe2", "space_group": "P3m1", "property": "point defect", "of": {"defect": "F on Te's site", "site": ["Te", "1b", "1/3", "2/3", 0.7523]}, "method": {"name": "HSE06 supercell at one k-point, with the atoms held where r²SCAN+rVV10 left them after a search in PBEsol, and corrected for its size", "program": "VASP 6.6.1, with our DFT code for the band gap and the permittivities, and pydefect 0.10.1 for the correction"}, "notes": ["Charges from +1 to −1 were calculated, in a supercell of 48 atoms whose images lie 11.0 Å apart. There, at one mean-value k-point, away from Γ, VASP relaxed twelve defect structures with PBEsol, and then, with r²SCAN+rVV10, the best at each charge that the defect held. A relaxation stops, often at its first step in the second functional, once it is predicted to gain under 4 meV more in the first or 8 meV in the second, and that gain is counted. One that runs out of steps may have up to 50 meV left. The size correction (after Kumagai and Oba) uses a static permittivity of 13.5 to 18.2 by axis. Of two sites it is on the one that is lowest at a charge of +1, by 0.91 eV in PBEsol. Its other charges were started only there, and on another site its levels may differ.", "Only the nearest neighbours are listed, so longer bonds may be left out.", "A shallow level's depth isn't the hybrid's own, since the model takes its mass and permittivity from the study in r²SCAN.", "The remaining notes are on the crystal's structure and ground state.", "r²SCAN+rVV10 puts Cu's and Ag's filled d levels too high, so such a compound's gap is typically 0.6 to 1.1 eV too narrow, and can close.", "With spin–orbit coupling a gap in r²SCAN+rVV10 is usually too narrow, so it needn't be nearer the real one than the gap without."], "caution": "Some of these results are doubtful; see the notes after them.", "structure": {"cell": {"a": 4.323, "c": 6.856}, "sites": [["Y", "1a", 0, 0, 0], ["Cu", "1b", "1/3", "2/3", 0.3732], ["Te", "1b", "1/3", "2/3", 0.7523], ["Te", "1c", "2/3", "1/3", 0.2771]], "relaxed_in": "r²SCAN+rVV10", "starting_structure": "a calculated one from the Open Quantum Materials Database"}, "values": {"host_band_gap_eV": 1.13, "stable_charges": [1, 0], "transition_levels": [{"charges": "+1/0", "above_valence_band_eV": 1.1, "below_conduction_band_eV": 0.03, "kind": "shallow donor"}]}, "ground_state": {"method": "r²SCAN+rVV10", "program": "our DFT code", "energy_above_hull_meV_per_atom": 29, "magnetic_order": "none"}, "notes_on_the_results": {"notes": ["VASP then ran HSE06 on three of the defect's structures and on the perfect cell, with the atoms held. Those are the states that were stable in r²SCAN or might become so, and the hybrid hasn't tested any other charge. The valence-band top is the perfect cell's highest level, moved by r²SCAN's step from its k-point to the true top, and the gap of 1.1 eV is HSE06's by our DFT code. These values leave out spin–orbit coupling, which narrows the ground state's gap by 0.23 eV.", "As the Fermi level rises through the gap, the defect's charge goes from +1 to 0. (+1/0) is shallow: no deeper state of its electron was found, and a hydrogen-like model with a calculated band mass of 0.52 free-electron masses binds it by roughly 0.026 eV. No negative state was found to be stable in the gap (though the crossing (+1/−1) lies only 0.11 eV inside the conduction band).", "Counting from the valence-band top, the study from r²SCAN+rVV10's energies, in the same gap, has (+1/0) shallow, about 0.026 eV from the conduction-band bottom by a hydrogen-like model.", "At a charge of +1, it has 3 Y at 2.39 to 2.43 Å, where Te had 1 Cu at 2.60 Å and 3 Y at 3.02 Å (of which 1 Cu is now 4.73 Å away), and lies 1.1 Å off the site, and one Cu atom has moved 1.0 Å away from the defect's site.", "In HSE06 some of the charge is in a band at a charge of 0, so that state is left out.", "At a charge of −1 the extra electrons spread widely from each of the search's usual starting structures that settled in PBEsol, whose conduction band lies too low. So four distorted starting structures were relaxed again at a k-point where that band lies 0.08 eV higher. None gave a settled structure with those electrons localised in the gap. A DX centre isn't ruled out.", "These further numbers aren't settled. A state at a charge of 0 isn't counted, since some of the charge is in a band. If it is counted, then by HSE06's own states, at +1, 0 and −1, (+1/0) lies 0.11 eV inside the conduction band. The energy of so spread an electron depends on the cell. At its one k-point, the perfect crystal's lowest empty level lies 0.45 eV above the conduction-band bottom, and the electron gains up to 0.10 eV by exchange with itself.", "The remaining notes are on the crystal's structure and ground state.", "Another structure of this formula, one from the Materials Project in space group P2/m, lies 7 meV per atom below the crystal."], "on_the_method": {"known_error": "Twenty donors' levels were 0.13 eV from measured ones on average, but the eight deeper than 0.1 eV were 0.3 off and the worst 1.2."}}, "run_times": {"this_property": ["Our DFT code, r²SCAN single point, 2 runs (4 atoms): 6 s (108 k-points) and 9 s (450 k-points) on 4 vCPUs (AMD EPYC).", "Our DFT code, r²SCAN single point with band energies, 3 runs (4 atoms, 243 k-points): from 10 s (bands at 12 k-points) to 15 s (bands at 142 k-points) on 4 vCPUs (AMD EPYC), summing to 36 s.", "Our DFT code, HSE06 single point with band energies (4 atoms, 196 k-points, bands at 3 k-points): 43 s on 16 vCPUs (AMD EPYC).", "Our DFT code, HSE06 single point (4 atoms, 196 k-points): 27 s on 16 vCPUs (AMD EPYC).", "Our DFT code, r²SCAN single point with band energies (4 atoms, 240 k-points, bands at 4 k-points): 5 s on 4 vCPUs (AMD EPYC).", "Our DFT code, r²SCAN DFPT Γ-point phonons, permittivity and Born charges with their ground state (4 atoms, 196 k-points, 700-point k-mesh for the density and further k-points of its own for the field's response): 81 s on 4 vCPUs (AMD EPYC).", "pydefect, finite-size charge corrections, 13 runs: 2 to 4 s each on 4 vCPUs, summing to 31 s.", "Its runs, timed or not, include those on the perfect crystal, and the semilocal search for the defect's structures."]}}